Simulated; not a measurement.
{"formula": "Sn5O2(PO4)2", "space_group": "P-1", "property": "phonon spectrum", "method": {"name": "harmonic phonons by finite displacements in r²SCAN", "program": "The DFT code for the forces and phonopy 4.13 for the interpolation, with our own scripts for the force constants and sums", "known_error": "In our tests of r²SCAN on insulators without moments, the highest optical frequency at Γ, without any longitudinal shift, was typically 1.3% from the measured one (91 crystals) and the entropy at 298 K 1.2% (62), with nine in ten within about 6 and 4%, but one soft polar mode was 30% too low."}, "notes": ["The force constants are from frozen waves at 8 distinct wavevectors, on a superlattice that is at least 14 Å across.", "The LO–TO splitting is from Born charges and ε∞ found by perturbation theory with r²SCAN.", "The optical frequencies at Γ are without the shift of the longitudinal modes.", "The sums over the modes are given whether or not the crystal survives to each temperature, and leave out anharmonicity and thermal expansion.", "An instability between the calculated wavevectors could be missed, as could a weak one to a uniform strain.", "The Debye temperature is that of a Debye spectrum with the same mean frequency, and can lie far from the usual one, which rests on the sound waves.", "The dispersion's lines are in the reciprocal axes of the conventional cell, and run from Γ up to the wave that doubles the primitive cell. A point with * is interpolated, which is least sure for the lowest branches, and can make a real mode imaginary. At ζ = 0 the longitudinal modes have their shift for that direction. Only the lowest and the highest modes are listed, and … stands for the rest.", "Wavevectors q are in the reciprocal axes of the conventional cell.", "The values leave out spin–orbit coupling.", "The remaining notes are on the crystal's structure and ground state.", "The gap in r²SCAN is typically 20 to 30% too narrow, by our tests."], "structure": {"cell": {"a": 7.209, "b": 7.233, "c": 12.994, "alpha": 88.56, "beta": 86.54, "gamma": 61.73}, "sites": [["Sn", "2i", -0.0023, 0.3064, 0.3349], ["Sn", "2i", 0.062, 0.7664, 0.3684], ["Sn", "2i", 0.1964, 0.194, 0.8819], ["Sn", "2i", 0.325, 0.6928, 0.1249], ["Sn", "2i", 0.4432, 0.7828, 0.6414], ["P", "2i", 0.0617, 0.8029, 0.8954], ["P", "2i", 0.4768, 0.2385, 0.6223], ["O", "2i", 0.061, 0.7084, 0.212], ["O", "2i", 0.0792, 0.7089, 0.0062], ["O", "2i", 0.1112, 0.6266, 0.8172], ["O", "2i", 0.1154, 0.9093, 0.6494], ["O", "2i", 0.1673, 0.025, 0.1144], ["O", "2i", 0.2232, 0.8839, 0.8808], ["O", "2i", 0.3194, 0.4737, 0.6134], ["O", "2i", 0.3473, 0.7908, 0.3051], ["O", "2i", 0.3582, 0.1197, 0.6655], ["O", "2i", 0.4105, 0.8519, 0.4824]], "relaxed_in": "r²SCAN", "starting_structure": "a calculated one from the Materials Project"}, "values": {"has_imaginary_modes": false, "highest_frequency_cm-1": 1107, "optical_frequencies_at_gamma_cm-1": [31, 32, 34, 44, 51, 56, 65, 65, 69, 72, 75, 80, 84, 86, 90, 99, 100, 110, 111, 117, 122, 125, 127, 128, 131, 132, 138, 144, 151, 154, 162, 172, 173, 176, 181, 190, 192, 193, 197, 206, 215, 226, 226, 228, 234, 239, 244, 250, 257, 274, 277, 294, 295, 300, 306, 371, 383, 406, 421, 435, 437, 440, 449, 476, 477, 506, 507, 513, 525, 525, 533, 536, 546, 556, 562, 566, 572, 576, 580, 589, 605, 605, 609, 928, 935, 942, 946, 956, 960, 973, 990, 991, 994, 1022, 1027, 1032, 1039, 1042, 1087], "highest_longitudinal_frequency_at_gamma_cm-1": 1107, "frequencies_at_zone_boundary_cm-1": {"q = (0, 0, 1/2)": [14, 16, 18, 23, 35, 43, 46, 51, 51, 62, 67, 67, 72, 74, 80, 82, 90, 90, 96, 101, 109, 117, 118, 120, 121, 128, 128, 130, 140, 141, 145, 153, 156, 164, 169, 177, 184, 186, 188, 189, 192, 200, 207, 215, 224, 224, 231, 235, 237, 245, 252, 259, 278, 280, 297, 298, 310, 322, 375, 381, 405, 422, 435, 437, 442, 448, 476, 479, 507, 507, 514, 524, 528, 533, 540, 546, 557, 559, 568, 573, 582, 584, 600, 605, 608, 616, 929, 942, 942, 948, 958, 959, 973, 990, 992, 1018, 1028, 1035, 1036, 1043, 1046, 1101], "q = (0, 1/2, 0)": [23, 31, 36, 44, 44, 48, 54, 55, 60, 61, 61, 67, 67, 83, 83, 90, 90, 96, 98, 102, 106, 110, 115, 116, 127, 131, 131, 140, 141, 143, 149, 149, 163, 164, 171, 181, 184, 188, 191, 192, 197, 199, 214, 215, 231, 237, 239, 242, 255, 255, 260, 268, 274, 288, 294, 295, 302, 313, 368, 378, 408, 420, 431, 432, 439, 445, 472, 483, 501, 501, 512, 524, 527, 537, 547, 549, 556, 557, 563, 565, 585, 590, 595, 605, 609, 612, 930, 935, 941, 943, 962, 962, 972, 978, 1011, 1024, 1030, 1042, 1045, 1051, 1064, 1075], "q = (1/2, 1/2, 0)": [25, 34, 36, 41, 42, 46, 49, 59, 60, 65, 65, 68, 76, 78, 83, 87, 88, 90, 98, 100, 105, 112, 116, 126, 126, 128, 133, 138, 140, 143, 150, 159, 164, 167, 176, 181, 188, 190, 191, 195, 204, 207, 210, 223, 231, 237, 243, 246, 250, 251, 258, 270, 276, 288, 293, 296, 296, 306, 370, 380, 406, 421, 425, 428, 436, 444, 486, 490, 502, 506, 515, 523, 530, 537, 546, 548, 559, 560, 566, 567, 586, 589, 594, 597, 612, 619, 928, 935, 941, 941, 971, 973, 975, 980, 999, 1003, 1028, 1030, 1038, 1056, 1059, 1064], "q = (1/2, 0, 0)": [27, 34, 34, 43, 44, 46, 50, 59, 59, 63, 65, 70, 72, 74, 83, 85, 91, 94, 96, 98, 105, 110, 118, 125, 126, 129, 137, 141, 142, 146, 146, 148, 156, 170, 171, 176, 176, 188, 191, 192, 203, 206, 208, 214, 227, 230, 233, 239, 244, 251, 253, 257, 279, 284, 294, 298, 300, 305, 374, 382, 408, 419, 431, 438, 441, 450, 483, 498, 510, 514, 522, 529, 533, 534, 536, 544, 556, 563, 566, 571, 574, 576, 598, 599, 613, 613, 928, 934, 939, 943, 967, 967, 974, 985, 1001, 1005, 1016, 1025, 1040, 1047, 1066, 1073], "q = (0, 1/2, 1/2)": [30, 33, 34, 38, 45, 48, 51, 54, 60, 61, 62, 68, 73, 82, 85, 87, 93, 96, 98, 100, 104, 110, 113, 119, 124, 131, 132, 140, 142, 144, 150, 152, 160, 164, 175, 176, 185, 186, 189, 190, 198, 201, 213, 216, 228, 237, 240, 242, 257, 257, 260, 269, 275, 283, 296, 298, 306, 314, 368, 380, 406, 421, 429, 435, 440, 444, 472, 484, 500, 501, 513, 523, 527, 536, 544, 550, 557, 557, 563, 565, 584, 588, 596, 601, 605, 620, 930, 935, 940, 943, 962, 962, 972, 978, 1014, 1015, 1032, 1047, 1048, 1050, 1062, 1075], "q = (1/2, 0, 1/2)": [30, 33, 36, 38, 45, 46, 50, 54, 62, 64, 71, 71, 73, 76, 80, 83, 87, 95, 95, 102, 105, 110, 116, 123, 123, 128, 138, 140, 142, 145, 146, 152, 162, 164, 173, 173, 175, 183, 191, 192, 204, 205, 211, 214, 226, 233, 236, 239, 242, 248, 251, 260, 278, 281, 298, 298, 302, 309, 374, 382, 407, 419, 431, 437, 443, 449, 483, 498, 512, 517, 519, 530, 532, 536, 536, 544, 556, 564, 565, 570, 575, 577, 596, 604, 608, 616, 928, 933, 940, 942, 963, 972, 976, 982, 998, 1007, 1020, 1021, 1039, 1048, 1061, 1079], "q = (1/2, 1/2, 1/2)": [34, 36, 39, 42, 43, 48, 50, 50, 60, 63, 66, 71, 73, 81, 83, 88, 89, 91, 93, 100, 106, 111, 118, 122, 122, 128, 129, 141, 141, 143, 153, 156, 164, 168, 179, 180, 181, 190, 191, 192, 204, 207, 214, 225, 232, 238, 244, 246, 250, 255, 257, 262, 282, 284, 296, 296, 302, 305, 371, 379, 406, 420, 425, 429, 437, 443, 486, 490, 503, 506, 514, 525, 527, 539, 544, 549, 558, 561, 565, 568, 586, 587, 595, 605, 608, 618, 928, 934, 941, 942, 969, 970, 979, 980, 996, 1009, 1026, 1030, 1046, 1048, 1056, 1070]}, "dispersion_cm-1": {"(ζ, 0, 0)": {"ζ = 0": [0, 0, 0, 31, 32, 34, 44, 51, 56, 65, 66, 69, 73, 76, 80, 84, 86, "…", 1027, 1032, 1042, 1058, 1097], "ζ = 1/4*": [15, 25, 27, 33, 41, 45, 48, 53, 59, 63, 65, 69, 71, 79, 81, "…", 1028, 1036, 1044, 1061, 1086], "ζ = 1/2": [27, 34, 34, 43, 44, 46, 50, 59, 59, 63, 65, 70, 72, 75, 83, "…", 1025, 1040, 1047, 1066, 1073]}, "(0, ζ, 0)": {"ζ = 0": [0, 0, 0, 31, 32, 34, 44, 51, 56, 65, 66, 69, 72, 75, 80, 84, 86, "…", 1032, 1036, 1042, 1057, 1091], "ζ = 1/4*": [14, 20, 30, 35, 38, 46, 49, 50, 58, 63, 66, 67, 71, 73, 81, "…", 1036, 1042, 1051, 1056, 1084], "ζ = 1/2": [23, 31, 36, 44, 45, 48, 54, 55, 60, 61, 61, 67, 67, 83, 83, 90, "…", 1042, 1045, 1051, 1064, 1075]}, "(0, 0, ζ)": {"ζ = 0": [0, 0, 0, 31, 33, 34, 45, 51, 56, 65, 66, 69, 72, 75, 80, 84, 86, "…", 1032, 1038, 1042, 1047, 1101], "ζ = 1/4*": [8, 9, 19, 27, 30, 38, 46, 51, 57, 62, 65, 70, 72, 74, 80, "…", 1033, 1037, 1043, 1046, 1101], "ζ = 1/2": [14, 16, 18, 23, 35, 43, 46, 51, 51, 62, 67, 67, 72, 74, 80, "…", 1035, 1036, 1043, 1046, 1101]}}, "density_of_states": {"bin_width_cm-1": 100, "percent_of_modes": [19, 21, 15, 4, 8, 15, 3, 0, 0, 8, 7, 0]}, "mean_frequency_cm-1": 383, "mean_frequency_by_element_cm-1": {"Sn": 125, "P": 628, "O": 463}, "debye_temperature_of_the_mean_frequency_K": 735, "widest_gap_cm-1": 303, "branch_groups": [{"branches": 58, "range_cm-1": [0, 330], "kinetic_energy_percent": {"Sn": 51, "O": 43}}, {"branches": 2, "range_cm-1": [368, 383], "kinetic_energy_percent": {"O": 98}}, {"branches": 1, "range_cm-1": [405, 408], "kinetic_energy_percent": {"O": 98}}, {"branches": 5, "range_cm-1": [419, 450], "kinetic_energy_percent": {"O": 98}}, {"branches": 20, "range_cm-1": [472, 624], "kinetic_energy_percent": {"O": 81, "P": 16}}, {"branches": 4, "range_cm-1": [927, 948], "kinetic_energy_percent": {"O": 81, "P": 19}}, {"branches": 12, "range_cm-1": [956, 1107], "kinetic_energy_percent": {"O": 64, "P": 36}}], "zero_point_energy_meV_per_atom": 71.3, "vibrational_free_energy_meV_per_atom": {"50 K": 71, "100 K": 67, "200 K": 54, "298 K": 32, "600 K": -67, "1000 K": -254}, "vibrational_entropy_J_per_K_mol_atoms": {"50 K": 3.5, "100 K": 8.7, "200 K": 17.4, "298 K": 24.1, "600 K": 38.5, "1000 K": 50.5}, "isochoric_heat_capacity_J_per_K_mol_atoms": {"50 K": 5.2, "100 K": 9.9, "200 K": 15.3, "298 K": 18.4, "600 K": 22.5, "1000 K": 24.0}, "isochoric_specific_heat_at_298_K_J_per_g_K": 0.383, "mean_on_site_force_constant_N_per_m": {"Sn": 173, "P": 957, "O": 284}, "rms_displacement_along_one_axis_at_298_K_Å": {"Sn": 0.134, "P": 0.121, "O": 0.143}, "rms_displacement_along_one_axis_at_0_K_Å": {"Sn": 0.043, "P": 0.045, "O": 0.065}, "rms_displacement_by_axis_at_298_K_Å": {"Sn": {"a": 0.126, "b": 0.127, "c": 0.143}, "P": {"a": 0.125, "b": 0.111, "c": 0.118}, "O": {"a": 0.144, "b": 0.135, "c": 0.146}}}, "ground_state": {"method": "r²SCAN", "program": "dft", "energy_above_hull_meV_per_atom": 0, "magnetic_order": "none"}, "notes_on_the_results": {"notes": ["The zone's boundary is listed only where a wave doubles the cell. The softest mode there has 77% of its kinetic energy on Sn and 18% on O."]}, "run_times": {"this_property": ["r²SCAN single point, 460 runs: from 13 s (34 atoms, 32 k-points) to 2.1 min (68 atoms, 16 k-points) on 16 vCPUs, summing to 7.2 h.", "r²SCAN DFPT permittivity and Born charges with their ground state (34 atoms, 18 k-points, further k-points of its own for the field's response): 99 s on 16 vCPUs (Intel Xeon 6975P-C).", "phonopy, phonon spectrum and thermal properties from given force constants (34 atoms): 47 s on 4 vCPUs (Intel Xeon).", "phonopy, phonon density of states from given force constants (34 atoms): 14 s on 4 vCPUs (Intel Xeon).", "phonopy, phonon dispersion from given force constants (34 atoms): 2 s on 4 vCPUs (Intel Xeon).", "Together these used 115 vCPU-hours."]}}